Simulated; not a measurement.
{"material": "amorphous SiO₂/largely crystalline HfO₂ with an oxide layer of 75% Ag and 25% Mo", "family": "dipole layers between amorphous silica and largely crystalline hafnia", "design": {"dopant": "Mo", "codopant": "Ag", "share": 75}, "added_cations_1e14_per_cm2": {"Ag": 5.44, "Mo": 1.81}, "method": "Learned potentials made this structure. NEP89 quenched the two films, and PET-MAD relaxed them, and then, with every mass set to 25 u, melted the middle of the stack at 5000 K, held it at 3200 K for 4.5 ps, cooled it to 1400 K in 9 ps and then to 100 K, and relaxed it. r²SCAN at 500 eV (PAW, Γ point, dipole correction) then relaxed it for up to 12 steps, towards 0.12 eV/Å. Atoms tagged 0 stayed where the potentials put them, and those tagged 2 moved as one body. The undoped stacks' and crystalline oxides' values were calculated beforehand in the DFT code, with the same PAW files. A threshold shift is the vacuum step of a blank, which is the same stack with a layer of HfO₂, less this stack's.", "check_against_measurements": "This method missed its check: for six elements, differences between mean shifts were 0.32 V off, where 0.25 was allowed and predicting no change gives 0.44. That supports a large change's direction, and not its size. The other quantities are unchecked. No measured shift was compared for Ag. No measured shift was compared for Mo.", "limits": "There is no silicon channel, gate metal or fixed charge, and the layer was put at the interface by hand. The potentials have no explicit long-range electrostatics. PET-MAD's energies favour large dipoles more than r²SCAN's do, so it probably exaggerates differences between layers. The slab's free faces can set its gap. The melt's height is fixed by an assumed volume for each oxide, which the added thickness mostly repeats.", "note": "This is one small glass. Its step scatters from glass to glass by 0.6 to 1.2 V, depending on the layer, so only the mean of many is a prediction. A state's shares are as the DFT code divides it among the atoms, and another division would give other shares.", "zero_of_the_shifts": "The blank only adds HfO₂ to HfO₂, which should shift nothing, yet its vacuum step lies 0.26 ± 0.05 V from that of the stack with no layer, for an unknown cause. So the zero of these shifts is unsure by about that much, and those from the blank were mostly more negative than the measured ones.", "threshold_shift_of_all_cells_V": {"mean": -0.892, "standard_error": 0.084, "cells": 124, "mean_from_the_stack_with_no_layer": -0.617}, "r2SCAN": {"vacuum_step_hafnia_less_silica_eV": -0.6, "slab_gap_eV": 2.047, "highest_filled_state_shares": {"Si": 0.0, "O": 0.49, "Hf": 0.03, "Ag": 0.45, "Mo": 0.03}, "lowest_empty_state_shares": {"Si": 0.0, "O": 0.39, "Hf": 0.03, "Ag": 0.03, "Mo": 0.55}, "threshold_shift_V": -0.648, "largest_force_left_eV_per_angstrom": 0.056, "dopants": {"Ag": {"effective_coordination_number": 2.83, "oxygen_bond_angstrom": 2.236, "share_of_its_oxygens_on_Si": 0.43, "share_of_its_oxygens_on_Hf": 0.43}, "Mo": {"effective_coordination_number": 3.71, "oxygen_bond_angstrom": 1.773, "share_of_its_oxygens_on_Si": 0.12, "share_of_its_oxygens_on_Hf": 0.5}}, "Si_O_Si_bridges": 46, "oxygens_on_one_Si": 4, "O_O_bonds": 0}, "structure_from_the_learned_potentials": {"cell_angstrom": [10.5, 10.5, 29.0], "elements": "Si O O O O O O Si O Si O O Si O Si Si O O O O O O O Si O Si Si Si O Si O O Si O Si O O O Si Si O O O O O O Si Si O O O O O O Si Si O O O O O Si Si O O O O Si O Si O Si Hf O O Hf O O Hf Hf Hf O O Hf O O Hf O O O O O O Hf Hf O O Hf O O O O O O O O Hf O O Hf O O Hf Hf O O Hf O O O O O O Hf O Hf O O O Hf O O O Hf Hf Hf Hf O O O O O Hf Hf Ag O Ag Ag O Ag Mo O O Ag O O Ag O O O Mo", "tags": "11101010101011101001100101010110001111101001011000011100110100110100000121111222111222112121221211121112111222122122121122212111121221212121222211111111111111111", "positions_angstrom": [[7.304, 4.023, 11.865], [2.56, 10.362, 11.269], [0.283, 5.271, 13.962], [4.388, 4.452, 6.081], [4.376, 6.43, 10.174], [7.135, 4.186, 6.014], [2.301, 2.517, 11.78], [8.097, 5.47, 6.389], [7.099, 2.455, 12.125], [2.338, 1.19, 5.825], [6.408, 1.322, 9.825], [5.652, 2.505, 7.458], [5.6, 7.343, 9.637], [5.777, 8.664, 10.555], [10.0, 5.15, 12.573], [0.326, 8.301, 8.45], [8.208, 8.372, 11.768], [5.387, 7.601, 8.058], [7.51, 8.94, 6.992], [6.057, 8.007, 13.144], [3.637, 5.788, 12.708], [2.685, 3.723, 7.793], [7.8, 0.941, 7.582], [1.427, 3.602, 10.91], [9.202, 10.196, 5.436], [6.234, 1.271, 11.442], [0.176, 9.542, 5.768], [3.172, 6.224, 11.219], [9.549, 5.746, 5.688], [3.22, 1.333, 11.113], [10.006, 6.502, 11.68], [5.148, 8.707, 5.797], [6.307, 1.23, 8.23], [0.181, 9.492, 7.382], [1.775, 8.99, 10.932], [5.96, 4.801, 12.286], [9.611, 8.065, 9.509], [7.031, 6.59, 9.834], [7.346, 5.191, 9.103], [5.132, 10.328, 6.053], [8.431, 4.712, 12.836], [1.743, 5.409, 5.853], [5.978, 4.854, 8.295], [2.224, 5.007, 10.685], [0.517, 6.892, 7.66], [3.395, 1.726, 9.538], [4.884, 5.084, 13.465], [0.481, 6.482, 6.086], [0.49, 7.967, 5.3], [2.345, 2.781, 5.368], [3.814, 0.568, 5.508], [6.765, 10.439, 12.142], [1.62, 8.76, 9.329], [0.069, 3.918, 11.692], [2.765, 4.144, 6.223], [6.256, 7.944, 6.728], [7.707, 4.17, 10.3], [2.472, 7.646, 11.473], [8.501, 5.274, 7.965], [4.663, 1.419, 11.806], [6.557, 0.323, 5.39], [7.849, 10.387, 6.321], [6.659, 8.843, 11.93], [0.29, 9.036, 11.604], [1.267, 0.123, 5.196], [1.065, 2.828, 9.524], [5.297, 0.058, 7.679], [2.272, 2.344, 8.538], [1.971, 1.234, 7.409], [5.749, 4.013, 6.904], [7.004, 6.656, 6.109], [9.622, 7.991, 11.142], [10.003, 2.219, 23.369], [7.08, 2.353, 18.145], [9.866, 7.493, 19.75], [0.574, 5.748, 19.638], [9.987, 8.88, 17.621], [3.605, 3.968, 23.796], [2.163, 7.466, 22.274], [4.754, 5.716, 23.362], [3.204, 0.462, 18.261], [7.153, 0.569, 20.088], [4.659, 7.443, 19.792], [10.001, 5.718, 23.378], [6.003, 5.717, 21.777], [6.045, 0.466, 23.743], [0.502, 2.172, 19.633], [9.893, 4.006, 19.958], [8.853, 7.469, 23.804], [1.914, 7.435, 20.092], [8.857, 0.475, 23.804], [4.653, 0.495, 19.843], [8.854, 3.967, 23.799], [4.752, 9.214, 23.368], [0.662, 9.176, 19.648], [0.753, 9.212, 21.792], [9.571, 2.325, 18.098], [8.438, 3.976, 18.585], [1.868, 0.446, 20.088], [0.796, 3.97, 23.742], [7.16, 7.384, 20.097], [5.792, 9.132, 15.606], [9.642, 5.638, 17.985], [3.281, 9.215, 21.98], [8.431, 0.24, 16.248], [4.41, 5.567, 18.082], [3.142, 3.956, 18.598], [8.532, 2.219, 21.98], [0.797, 0.468, 23.742], [7.418, 7.468, 22.271], [1.983, 9.164, 18.161], [3.605, 7.466, 23.795], [10.004, 9.218, 23.379], [5.735, 5.696, 19.68], [8.531, 9.22, 21.993], [3.277, 5.717, 21.979], [8.28, 0.687, 18.364], [0.76, 2.217, 21.787], [4.588, 3.973, 20.051], [9.876, 0.318, 19.571], [0.751, 5.721, 21.79], [3.284, 2.215, 21.986], [6.046, 3.973, 23.743], [5.696, 2.236, 19.681], [3.606, 0.464, 23.799], [5.787, 9.245, 19.628], [1.877, 4.006, 20.168], [1.868, 2.305, 18.222], [4.368, 2.349, 18.089], [7.419, 0.469, 22.276], [1.908, 5.674, 18.124], [8.53, 5.72, 21.989], [6.045, 7.463, 23.738], [8.334, 7.346, 18.425], [7.416, 3.97, 22.27], [3.296, 7.49, 18.231], [4.752, 2.216, 23.375], [7.411, 9.221, 18.303], [6.006, 2.223, 21.792], [7.138, 5.65, 18.148], [0.795, 7.469, 23.752], [6.006, 9.212, 21.785], [2.167, 3.966, 22.27], [2.168, 0.465, 22.272], [2.147, 4.19, 14.3], [8.209, 7.634, 16.103], [5.257, 4.393, 16.371], [7.723, 6.581, 14.168], [5.406, 6.085, 14.638], [10.293, 5.493, 15.981], [4.747, 8.062, 14.82], [3.609, 8.974, 13.896], [10.303, 9.133, 14.718], [3.772, 2.063, 15.236], [3.654, 7.465, 16.194], [7.153, 3.981, 20.15], [1.818, 9.882, 15.026], [4.476, 9.244, 18.107], [4.379, 3.749, 14.206], [3.079, 0.516, 16.31], [9.193, 9.144, 16.044]]}, "structure_after_r2SCAN": {"cell_angstrom": [10.5, 10.5, 29.0], "elements": "Si O O O O O O Si O Si O O Si O Si Si O O O O O O O Si O Si Si Si O Si O O Si O Si O O O Si Si O O O O O O Si Si O O O O O O Si Si O O O O O Si Si O O O O Si O Si O Si Hf O O Hf O O Hf Hf Hf O O Hf O O Hf O O O O O O Hf Hf O O Hf O O O O O O O O Hf O O Hf O O Hf Hf O O Hf O O O O O O Hf O Hf O O O Hf O O O Hf Hf Hf Hf O O O O O Hf Hf Ag O Ag Ag O Ag Mo O O Ag O O Ag O O O Mo", "tags": "11101010101011101001100101010110001111101001011000011100110100110100000121111222111222112121221211121112111222122122121122212111121221212121222211111111111111111", "positions_angstrom": [[7.297, 4.051, 11.862], [2.527, 10.374, 11.241], [0.328, 5.328, 13.888], [4.388, 4.452, 6.081], [4.365, 6.445, 10.172], [7.135, 4.186, 6.014], [2.298, 2.53, 11.766], [8.097, 5.47, 6.389], [7.059, 2.487, 12.128], [2.338, 1.19, 5.825], [6.406, 1.338, 9.823], [5.652, 2.505, 7.458], [5.591, 7.351, 9.638], [5.772, 8.688, 10.528], [9.994, 5.163, 12.538], [0.326, 8.301, 8.45], [8.189, 8.372, 11.742], [5.387, 7.601, 8.058], [7.51, 8.94, 6.992], [6.024, 8.031, 13.109], [3.618, 5.787, 12.698], [2.685, 3.723, 7.793], [7.8, 0.941, 7.582], [1.418, 3.608, 10.893], [9.202, 10.196, 5.436], [6.224, 1.285, 11.44], [0.176, 9.542, 5.768], [3.157, 6.228, 11.213], [9.549, 5.746, 5.688], [3.207, 1.335, 11.105], [9.967, 6.488, 11.608], [5.148, 8.707, 5.797], [6.307, 1.23, 8.23], [0.181, 9.492, 7.382], [1.757, 8.988, 10.93], [5.97, 4.872, 12.245], [9.59, 8.084, 9.481], [7.022, 6.595, 9.828], [7.345, 5.196, 9.104], [5.132, 10.328, 6.053], [8.438, 4.709, 12.837], [1.743, 5.409, 5.853], [5.978, 4.854, 8.295], [2.213, 5.012, 10.664], [0.517, 6.892, 7.66], [3.398, 1.736, 9.533], [4.884, 5.098, 13.438], [0.481, 6.482, 6.086], [0.49, 7.967, 5.3], [2.345, 2.781, 5.368], [3.814, 0.568, 5.508], [6.783, 10.456, 12.122], [1.62, 8.744, 9.326], [0.06, 3.918, 11.672], [2.765, 4.144, 6.223], [6.256, 7.944, 6.728], [7.715, 4.181, 10.299], [2.455, 7.647, 11.473], [8.501, 5.274, 7.965], [4.65, 1.394, 11.796], [6.557, 0.323, 5.39], [7.849, 10.387, 6.321], [6.648, 8.862, 11.907], [0.267, 9.029, 11.577], [1.267, 0.123, 5.196], [1.058, 2.824, 9.51], [5.297, 0.058, 7.679], [2.272, 2.344, 8.538], [1.971, 1.234, 7.409], [5.749, 4.013, 6.904], [7.004, 6.656, 6.109], [9.599, 7.991, 11.112], [10.053, 2.265, 23.29], [7.145, 2.397, 18.041], [9.914, 7.521, 19.718], [0.628, 5.791, 19.568], [10.062, 8.825, 17.576], [3.655, 4.014, 23.717], [2.213, 7.512, 22.195], [4.804, 5.762, 23.283], [3.261, 0.496, 18.221], [7.222, 0.626, 19.999], [4.721, 7.488, 19.728], [10.051, 5.764, 23.299], [6.053, 5.763, 21.698], [6.095, 0.512, 23.664], [0.561, 2.214, 19.553], [9.94, 4.059, 19.885], [8.903, 7.515, 23.726], [1.973, 7.477, 20.009], [8.907, 0.521, 23.725], [4.716, 0.551, 19.77], [8.904, 4.013, 23.72], [4.802, 9.26, 23.289], [0.703, 9.207, 19.57], [0.803, 9.258, 21.714], [9.637, 2.378, 18.029], [8.505, 4.026, 18.507], [1.924, 0.49, 20.01], [0.846, 4.016, 23.663], [7.214, 7.438, 20.018], [5.74, 9.201, 15.543], [9.712, 5.693, 17.908], [3.331, 9.261, 21.901], [8.618, 0.258, 16.172], [4.471, 5.617, 18.008], [3.203, 4.003, 18.531], [8.582, 2.266, 21.901], [0.847, 0.514, 23.664], [7.468, 7.514, 22.192], [2.035, 9.212, 18.094], [3.655, 7.512, 23.716], [10.054, 9.264, 23.301], [5.795, 5.745, 19.6], [8.581, 9.266, 21.914], [3.327, 5.763, 21.9], [8.346, 0.738, 18.266], [0.81, 2.263, 21.708], [4.644, 4.022, 19.974], [9.942, 0.352, 19.459], [0.801, 5.767, 21.712], [3.334, 2.261, 21.907], [6.096, 4.019, 23.664], [5.765, 2.289, 19.593], [3.656, 0.51, 23.72], [5.854, 9.29, 19.55], [1.927, 4.046, 20.089], [1.926, 2.35, 18.154], [4.433, 2.4, 18.011], [7.469, 0.516, 22.197], [1.964, 5.714, 18.057], [8.58, 5.766, 21.911], [6.095, 7.509, 23.66], [8.402, 7.4, 18.361], [7.466, 4.016, 22.192], [3.345, 7.524, 18.185], [4.802, 2.263, 23.296], [7.472, 9.274, 18.225], [6.056, 2.269, 21.713], [7.204, 5.705, 18.07], [0.845, 7.515, 23.673], [6.056, 9.259, 21.707], [2.217, 4.012, 22.191], [2.218, 0.511, 22.193], [2.123, 4.111, 14.288], [8.248, 7.686, 16.051], [5.393, 4.36, 16.33], [7.692, 6.595, 14.163], [5.384, 6.102, 14.614], [10.365, 5.554, 15.904], [4.709, 8.114, 14.765], [3.561, 9.029, 13.864], [10.374, 9.034, 14.596], [3.813, 2.078, 15.158], [3.633, 7.512, 16.14], [7.208, 4.02, 20.062], [1.725, 9.899, 15.194], [4.532, 9.284, 18.049], [4.44, 3.719, 14.107], [3.104, 0.562, 16.254], [9.316, 9.136, 15.972]]}, "run_times": ["melt and quench of 2 cells with the learned potential PET-MAD, 64 runs (161 atoms): 1,907 to 6,423 s each on 4 vCPUs (AMD EPYC, Intel Xeon).", "r²SCAN relaxation, 124 runs (161 atoms): 119 to 1,151 s each on 16 vCPUs (AMD EPYC, Intel Xeon).", "HSE06 single point, 4 runs (161 atoms): 482 to 932 s each on 16 vCPUs (AMD EPYC, Intel Xeon)."]}